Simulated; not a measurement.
{"formula": "Pd3Si", "space_group": "Pnma", "property": "lattice thermal conductivity", "of": {"temperature_K": 300}, "method": {"name": "the phonons' Boltzmann equation with three-phonon, four-phonon and isotope scattering but none by electrons, and wave-like tunnelling between branches, on forces from r²SCAN", "program": "The DFT code, phono3py 4.13 and FourPhonon 1.3, with our own scripts for the force constants", "known_error": "In our test on six metals, against the lattice's part in published calculations that have the electrons' scattering, three came within 15% and three were about 2 to 4 times too high, and four carbides and nitrides that we checked for their high values were 4 to 9 times too high."}, "notes": ["The conductivity is a mean over directions, for the perfect lattice as it is at 0 K, whether or not that survives to this temperature.", "The force constants were fitted to the forces in 86 randomly displaced supercells, without the long-range forces of Born charges, which need a gap.", "In r²SCAN the crystal has no gap, or one of under 0.1 eV. Heat that electrons carry, which is most of a good metal's, is left out, and so is their scattering of phonons. In our test, InAs, InSb and black phosphorus, whose calculated gaps are under 0.1 eV, came within 13% of their measured conductivities. Cu, TiC and θ-TaN came within 15% of the lattice's part in published calculations that have that scattering, but W was 4 times as high. Al was about 2 to 3.5 times as high as published even without it. TiN, HfN, TaC and NbC, which were checked for their high values, were 4 to 9 times as high as published lattice parts.", "The strongest bonds set the cubic forces' share, which says little of a loosely held atom.", "The carriers' medians are weighted by the heat that each mode carries, and that of the free path needn't be the product of the other two. These medians follow whichever modes still carry the heat, so more scattering can raise them.", "Branches are counted from the lowest at each wavevector.", "The phonons' mesh has 441 wavevectors, and a listed mode's share of the heat is that of all its equivalent wavevectors together. The modes nearest Γ also stand for the longer waves that the mesh misses, so their shares, and those of the lowest frequencies, depend on the mesh.", "Tunnelling between branches is in the conductivity, and is left out of the shares of the heat and of the medians. Tunnelling isn't calculated again for any figure in grains, with one isotope or without four-phonon scattering.", "The grains' walls are taken to scatter every phonon.", "The heat capacity and the diffusivity too are the vibrations' alone.", "The supercells' electrons are smeared by 0.2 eV, which weakens any anomaly that comes from the Fermi surface.", "Wavevectors q are in the reciprocal axes of the conventional cell."], "caution": "The crystal's structure or ground state is in some doubt; see the notes after the results.", "structure": {"cell": {"a": 5.829, "b": 7.549, "c": 5.276}, "sites": [["Pd", "4c", 0.0055, 0.25, 0.0973], ["Pd", "8d", 0.1777, 0.0525, 0.6759], ["Si", "4c", 0.393, 0.25, 0.9692]], "relaxed_in": "r²SCAN", "starting_structure": "a calculated one from the Materials Project"}, "values": {"conductivity_W_per_m_K": 2.6, "conductivity_by_axis_W_per_m_K": {"a": 2.3, "b": 3.2, "c": 2.3}, "isotopically_pure_conductivity_W_per_m_K": 2.6, "conductivity_in_100_nm_grains_W_per_m_K": 2.1, "lattice_thermal_diffusivity_mm2_per_s": 0.98, "isochoric_heat_capacity_MJ_per_m3_K": 2.65, "heat_carriers": {"median_free_path_nm": 11, "median_speed_km_per_s": 2.0, "median_lifetime_ps": 5.2, "percent_of_heat_capacity_that_carries_half_the_heat": 1.5}, "frequency_below_which_heat_is_carried_cm-1": {"50%": 56, "90%": 138}, "percent_of_heat_by_frequency_cm-1": {"0 to 20": 7, "20 to 40": 23, "40 to 60": 25, "60 to 80": 10, "80 to 100": 9, "100 to 120": 9, "120 to 140": 7, "140 to 160": 4, "160 to 180": 2, "over 180": 4}, "percent_of_heat_by_branch": {"1": 17, "2": 18, "3": 25, "4": 4, "5": 2, "6": 2, "7 to 48": 32}, "modes_that_carry_the_most_heat": [{"branch": 3, "at": "q = (0, 1/7, 0)", "equivalent_wavevectors": 2, "frequency_cm-1": 31, "speed_km_per_s": 4.8, "lifetime_ps": 33, "percent_of_heat": 4.1}, {"branch": 3, "at": "q = (1/7, 1/7, 1/9)", "equivalent_wavevectors": 8, "frequency_cm-1": 60, "speed_km_per_s": 4.2, "lifetime_ps": 8.6, "percent_of_heat": 3.0}, {"branch": 3, "at": "q = (0, 1/7, 1/9)", "equivalent_wavevectors": 4, "frequency_cm-1": 47, "speed_km_per_s": 4.7, "lifetime_ps": 13, "percent_of_heat": 2.9}, {"branch": 3, "at": "q = (0, 0, 1/9)", "equivalent_wavevectors": 2, "frequency_cm-1": 32, "speed_km_per_s": 4.3, "lifetime_ps": 24, "percent_of_heat": 2.9}, {"branch": 3, "at": "q = (1/7, 1/7, 0)", "equivalent_wavevectors": 4, "frequency_cm-1": 50, "speed_km_per_s": 4.6, "lifetime_ps": 11, "percent_of_heat": 2.7}, {"branch": 3, "at": "q = (1/7, 0, 1/9)", "equivalent_wavevectors": 4, "frequency_cm-1": 50, "speed_km_per_s": 4.3, "lifetime_ps": 12, "percent_of_heat": 2.6}, {"branch": 3, "at": "q = (1/7, 0, 0)", "equivalent_wavevectors": 2, "frequency_cm-1": 35, "speed_km_per_s": 4.2, "lifetime_ps": 17, "percent_of_heat": 2.2}, {"branch": 2, "at": "q = (0, 1/7, 0)", "equivalent_wavevectors": 2, "frequency_cm-1": 17, "speed_km_per_s": 2.6, "lifetime_ps": 41, "percent_of_heat": 1.5}], "heat_capacity_weighted_anharmonic_linewidth_percent_of_frequency": 1.8, "cubic_forces_at_classical_thermal_displacements_percent_of_harmonic": 20, "four_phonon_percent_of_heat_carrying_phonons_scattering": 9, "tunnelling_percent_of_conductivity": 10}, "ground_state": {"method": "r²SCAN", "program": "dft", "energy_above_hull_meV_per_atom": 0, "magnetic_order": "none"}, "notes_on_the_results": {"notes": ["The conductivity would be 10% higher without four-phonon scattering, and unchanged in the relaxation-time approximation.", "Our own correction for the longest sound waves, which phono3py's mesh samples poorly, gives 11% of the conductivity.", "A separate calculation of its harmonic spectrum, by frozen waves, found no imaginary mode at its own wavevectors.", "The remaining notes are on the crystal's structure and ground state.", "Learned potentials relaxed some other structures of this formula and put them higher, and DFT didn't calculate them, so one may still be lower."]}, "run_times": {"this_property": ["Drawing of randomly displaced supercells: 2 s on 4 vCPUs (AMD EPYC).", "r²SCAN single point, 90 runs: from 31 s (64 atoms, 24 k-points) to 2.1 min (80 atoms, 30 k-points) on 16 vCPUs (AMD EPYC), summing to 94 min.", "phono3py and FourPhonon, phonon Boltzmann transport with three-phonon scattering and randomly sampled four-phonon processes, after a fit of force constants to given forces (16 atoms, 441 three-phonon q-points): 3.9 min on 16 vCPUs (AMD EPYC).", "Together these used 26 vCPU-hours."]}}